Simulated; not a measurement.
{"formula": "BaTi2O5", "space_group": "Pnma", "property": "core-level shift in X-ray photoemission", "of": {"line": "O 1s", "reference": "IrO₂, in space group 136"}, "method": {"name": "r²SCAN without spin–orbit coupling, with a core electron taken out of one atom in a supercell of 96 atoms, and the valence electrons relaxed (ΔSCF). Our own script subtracts the reference crystal's result", "program": "VASP 6.6.1, with our DFT code and pydefect 0.10.1 for a charged supercell's images", "known_error": "In our tests on 16 lines of oxides with a gap, 11 shifts were 0.4 to 1.5 eV above the measured ones, by 1.1 on average, and the others, which were Ti's and those of the narrow-gap Bi₂O₂Se, were up to 0.8 below them."}, "notes": ["The hole leaves the supercell charged. The screening part includes a correction of +0.42 eV for its periodic images, with the electrons' permittivity of 4.3 to 4.4 that our DFT code gives in r²SCAN.", "Counted from the valence band's top, as the known error's measurements of such crystals are too, a shift tells as much of that top as of the atom's charge. Counted from the Fermi level, as most spectra are, the line would lie higher by up to that top's real distance from the conduction band. The top is r²SCAN's, whose error differs between kinds of state, so a small shift between two crystals with unlike tops may be the functional's.", "The sites of O are numbered as the structure lists them, and a value without a site is the mean over its atoms.", "A positive shift is a higher binding energy than the reference's. The initial-state part is from the level's depth in the ground state, and the screening part is positive where the hole is screened less well than in the reference. Satellites, vibrations and surfaces are left out.", "The level's depth is from the crystal's own cell, and the screening part from two runs of the supercell with the same settings, with the hole and without. There the hole's atom is a species of its own, and the others may have softer PAW files.", "The reference was calculated at its measured structure.", "The remaining notes are on the crystal's structure and ground state.", "In a wide-gap oxide of Ti, V, Nb, Ta, Mo or W, the gap in r²SCAN is typically 0 to 15% below the measured edge of absorption, by our tests."], "values": {"binding_energy_from_the_valence_band_top_eV": 527.64, "binding_energy_shift_eV": -2.36, "initial_state_part_eV": -3.66, "screening_part_eV": 1.3, "binding_energy_from_the_valence_band_top_by_site_eV": {"O1": 527.39, "O2": 527.84, "O3": 527.75, "O4": 527.8, "O5": 527.44}, "binding_energy_shift_by_site_eV": {"O1": -2.61, "O2": -2.16, "O3": -2.25, "O4": -2.2, "O5": -2.56}, "initial_state_part_by_site_eV": {"O1": -3.9, "O2": -3.46, "O3": -3.57, "O4": -3.51, "O5": -3.87}, "screening_part_by_site_eV": {"O1": 1.29, "O2": 1.3, "O3": 1.33, "O4": 1.31, "O5": 1.3}, "counted_from": "the valence band's top", "reference_counted_from": "the Fermi level"}, "structure": {"cell": {"a": 10.304, "b": 3.919, "c": 10.913}, "sites": [["Ba", "4c", 0.05, 0.25, 0.177], ["Ti", "4c", 0.1468, 0.25, 0.5923], ["Ti", "4c", 0.2662, 0.25, 0.8974], ["O", "4c", 0.0996, 0.25, 0.9246], ["O", "4c", 0.1992, 0.25, 0.417], ["O", "4c", 0.2654, 0.25, 0.7201], ["O", "4c", 0.3258, 0.25, 0.0694], ["O", "4c", 0.4893, 0.25, 0.8508]], "relaxed_in": "r²SCAN", "starting_structure": "a calculated one from the Materials Project"}, "ground_state": {"method": "r²SCAN", "program": "our DFT code", "energy_above_hull_meV_per_atom": 1, "magnetic_order": "none"}, "run_times": {"this_property": ["Our DFT code, r²SCAN DFPT permittivity and Born charges with their ground state (32 atoms, 24 k-points, further k-points of its own for the field's response): 19 s on 16 vCPUs (AMD EPYC).", "pydefect, image-charge correction: 1 s on 4 vCPUs (AMD EPYC).", "Its runs, timed or not, include those on its reference."]}}